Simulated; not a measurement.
{"formula": "ScCoGe", "space_group": "Pnma", "property": "surface energy and work function", "of": {"face": "(1 0 1)", "termination": "ScGe, with Sc at 0.13 Å beneath it as cut"}, "method": {"name": "r²SCAN on a slab", "program": "dft", "known_error": "In our r²SCAN tests on four faces of Fe and Ni, work functions were 0.25 to 1.0 eV too low, and Fe's mean surface energy matched measurement; other magnets' are untested."}, "notes": ["The slab was started in the crystal's magnetic order, and no other was tried at the face.", "The surface stress is rough: in our test on one face of a metal, it went from 0.8 to 1.9 N/m with the mesh and the thickness.", "The moments are sizes, for each element's outermost atoms, however deep those lie. Each is within a sphere whose radius is about 0.4 of its atom's shortest bond, so a change in that bond at the face changes the value by that alone.", "The cut breaks 15.5 Sc–Co (2.87 to 3.27 Å), 15.5 Sc–Ge (2.80 to 2.90 Å), 15.5 Sc–Sc (3.33 to 3.50 Å) and 5.2 Co–Ge (2.47 Å) bonds per nm², for the two new faces together.", "The slab is bare and stoichiometric. A learned potential (PET-OMat) chose its cut and starting positions, from which r²SCAN relaxed it. A reconstruction may have been missed, and no other thickness was tried.", "The remaining notes are on the crystal's structure and ground state.", "r²SCAN can give a metal moments that are too large, or that the real one lacks, and can choose the wrong order."], "caution": "The crystal's structure or ground state is in some doubt; see the notes after the results.", "values": {"surface_energy_J_per_m2": 1.43, "work_function_eV": 3.47, "tensile_surface_stress_averaged_over_directions_N_per_m": 0.7, "outer_atoms_move_out_from_slab_middle_A": {"Sc": -0.1, "Ge": -0.03}, "moment_within_spheres_of_topmost_atoms_μB": {"Co": 1.07}, "their_moment_within_spheres_in_the_crystal_μB": {"Co": 0.98}}, "structure": {"cell": {"a": 6.534, "b": 4.069, "c": 6.952}, "sites": [["Sc", "4c", 0.0096, 0.25, 0.2036], ["Co", "4c", 0.3468, 0.25, 0.9401], ["Ge", "4c", 0.2134, 0.25, 0.608]], "relaxed_in": "r²SCAN", "starting_structure": "a calculated one from the Materials Project", "slab": {"atoms": 72, "thickness_A": 14.3, "surface_cell": {"a": 8.14, "b": 9.54, "gamma": 89.7}}}, "ground_state": {"method": "r²SCAN", "program": "dft", "energy_above_hull_meV_per_atom": 0, "magnetic_order": "antiferromagnetic"}, "notes_on_the_results": {"notes": ["The remaining notes are on the crystal's structure and ground state.", "Learned potentials relaxed some other structures of this formula and put them higher, and DFT didn't calculate them, so one may still be lower.", "In its magnetic order, a distortion strains the crystal by up to 0.4% and shifts atoms by up to 0.01 Å, which is averaged out in the structure that is given."]}, "run_times": {"this_property": ["The learned potential PET-OMat, first guess at the structure, which DFT may not use (24 atoms): 9 s on 4 vCPUs (AMD EPYC).", "The learned potential PET-OMat, screening and relaxations of candidate slabs, 3 runs (at most 96 atoms): from 93 s (1 face) to 4.2 min (11 faces) on 16 vCPUs (AMD EPYC), summing to 7.9 min.", "r²SCAN relaxation in a fixed cell, 3 runs (spin-polarised, cell with vacuum): from 2.5 min (48 atoms, 30 k-points, 5 steps) to 4.2 min (48 atoms, 30 k-points, 8 steps) on 16 vCPUs (AMD EPYC), summing to 9.8 min.", "r²SCAN single point, 6 runs (spin-polarised): from 2.0 min (24 atoms, 560 k-points) to 5.8 min (48 atoms, 56 k-points, cell with vacuum) on 16 vCPUs (AMD EPYC), summing to 23 min.", "Together these used 11 vCPU-hours.", "These runs were for 3 cuts of its faces together."]}}